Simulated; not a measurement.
{"formula": "Ca2YSbO6", "space_group": "R-3", "property": "surface energy and band edges", "of": {"face": "(0 1 -1 2)", "terminations": ["CaO, with CaO at 0.29 Å beneath it as cut", "O, with O at 0.14 Å and YSb at 0.48 Å beneath it as cut"]}, "method": {"name": "r²SCAN on a slab, with HSE06 for the band edges that are marked so", "program": "dft", "known_error": "In our tests on ten faces, ionisation energies were on average 0.4 eV off in HSE06 and 0.8 in r²SCAN, and up to 1.1 and 1.7 too low (MgO), and seven faces' affinities 0.3 and 0.4 eV off on average, and up to 0.9 and 1.2; the surface energy is untested."}, "notes": ["The band edges are the crystal's own, and leave out the face's states in the gap, which either side may hold.", "The cut breaks 12.1 Ca–O (2.33 to 2.59 Å), 3.0 Sb–O (1.99 Å) and 3.0 Y–O (2.24 Å) bonds per nm², besides 6.1 Ca–O (3.25 Å) contacts, for the two new faces together.", "The slab's two sides differ, so its energy and stress are their means, and any pair of numbers is in the order of the terminations.", "The slab is bare and stoichiometric. A learned potential (PET-OMat) chose its cut and starting positions, from which r²SCAN relaxed it, with its middle held. A reconstruction may have been missed.", "The values leave out spin–orbit coupling.", "The remaining notes are on the crystal's structure and ground state.", "The gap in r²SCAN is typically 20 to 30% too narrow, by our tests."], "values": {"mean_surface_energy_J_per_m2": 1.23, "ionisation_energy_eV": [5.08, 6.01], "electron_affinity_eV": [0.29, 1.22], "ionisation_energy_hse06_eV": [5.83, 6.72], "electron_affinity_hse06_eV": [0.03, 0.93], "filled_surface_states_above_valence_top_eV": 0.41, "empty_surface_states_below_conduction_bottom_eV": 1.34, "mean_tensile_surface_stress_averaged_over_directions_N_per_m": 1.2, "outer_atoms_move_out_from_slab_middle_A": [{"Ca": -0.4, "O": -0.07}, {"O": -0.09}]}, "structure": {"cell": {"a": 5.765, "c": 13.951}, "sites": [["Ca", "6c", 0, 0, 0.2703], ["Y", "3a", 0, 0, 0], ["Sb", "3b", 0, 0, 0.5], ["O", "18f", 0.0331, 0.416, 0.2506]], "relaxed_in": "r²SCAN", "starting_structure": "a calculated one, made by putting other elements into a structure from the Materials Project or the Crystallography Open Database and relaxing it with the learned potential PET-OMat", "slab": {"atoms": 50, "thickness_A": 20.3, "surface_cell": {"a": 5.72, "b": 5.77, "gamma": 90.0}}}, "ground_state": {"method": "r²SCAN", "program": "dft", "energy_above_hull_meV_per_atom": 26, "magnetic_order": "none"}, "notes_on_the_results": {"notes": ["The remaining notes are on the crystal's structure and ground state.", "The crystal lies 26 meV per atom above another structure of this formula, one from our own calculations in space group P2_1/c."]}, "run_times": {"this_property": ["The learned potential PET-OMat, first guess at the structure, which DFT may not use (10 atoms): 7 s on 4 vCPUs (AMD EPYC).", "The learned potential PET-OMat, screening and relaxations of candidate slabs, 3 runs (at most 128 atoms): from 93 s (1 face) to 10 min (14 faces) on 16 vCPUs (Intel Xeon), summing to 14 min.", "r²SCAN relaxation in a fixed cell, 2 runs (cell with vacuum): 3 s (40 atoms, 6 k-points, 5 steps) and 4 s (30 atoms, 9 k-points, 6 steps) on one H100 GPU.", "r²SCAN single point (40 atoms, 12 k-points, cell with vacuum): 16 s on 16 vCPUs (AMD EPYC).", "r²SCAN single point, 3 runs: from 7 s (10 atoms, 96 k-points) to 28 s (30 atoms, 16 k-points, cell with vacuum) on 4 vCPUs (AMD EPYC), summing to 44 s.", "r²SCAN relaxation in a fixed cell, 4 runs (cell with vacuum): from 48 s (50 atoms, 9 k-points, 6 steps) to 2.6 min (100 atoms, 6 k-points, 14 steps) on 16 vCPUs (Intel Xeon), summing to 5.8 min.", "r²SCAN single point, 10 runs: from 16 s (40 atoms, 6 k-points, cell with vacuum) to 4.7 min (50 atoms, 100 k-points, cell with vacuum) on 16 vCPUs (Intel Xeon), summing to 11 min.", "r²SCAN single point, 2 runs: 12 s (10 atoms, 96 k-points) and 47 s (30 atoms, 9 k-points, cell with vacuum) on 4 vCPUs (Intel Xeon).", "r²SCAN single point with band energies, 3 runs (cell with vacuum): from 1.7 min (60 atoms, 12 k-points, bands at 29 k-points) to 3.6 min (100 atoms, 12 k-points, bands at 22 k-points) on 16 vCPUs (Intel Xeon), summing to 8.2 min.", "r²SCAN single point with band energies, 2 runs (10 atoms, bands at 1 k-point): 7 s (50 k-points) and 7 s (4×4×4 k-mesh) on 4 vCPUs (Intel Xeon).", "HSE06 single point with band energies (10 atoms, 50 k-points, bands at 3 k-points): 9 s on 16 vCPUs (AMD EPYC).", "HSE06 single point, 2 runs (cell with vacuum): 68 s (30 atoms, 9 k-points) and 77 s (40 atoms, 6 k-points) on 16 vCPUs (Intel Xeon).", "Together these used 11 vCPU-hours and 7 s of an H100.", "These runs were for 4 cuts of its faces together."]}}